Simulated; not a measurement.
{"formula": "V2GaSn2", "space_group": "Cmce", "property": "magnetic ground state among collinear orders", "method": {"name": "r²SCAN", "program": "dft", "known_error": "On metals of V to Ni other than oxides and halides in our tests, it told rightly whether a magnet has a net moment or is an antiferromagnet in 82 of 96, made strong magnets' net moments 14% too large on average, and gave moments to 13 of 22 that have no magnetic order. Its competing phases and elements may have used any of our builds. Put on one zero, their energies agreed within 0.13 meV per atom in nine of ten, but about one magnetic run in fifty ended in another state."}, "notes": ["The moments are spins alone, and a site's is that within a sphere whose radius is about 0.4 of its atom's shortest bond.", "A label such as V1 counts that element's sites, in the structure's order.", "The values with spin–orbit coupling rest on a further run, with no atom moved and the spins started along c. All the others leave it out.", "r²SCAN puts grey tin, the reference for Sn, about 0.1 eV per atom too far below white tin, the metal (against the real difference in Mehl et al., arXiv:2010.07168). So a metal's formation energy can be about 0.1 eV too high for each Sn atom, as our fit to measured intermetallics also finds, with a wide scatter. That changes its energy above the hull only where elemental Sn is a competing phase.", "Plain r²SCAN's moments in the antiferromagnetic metals that we tested were about right where the measured ones are large, but 1 to 2 μB too high where those are about 2 μB or less. Plain r²SCAN also gives moments, small or large, to many metals that have no magnetic order."], "caution": "Some of these results are doubtful; see the notes after them.", "structure": {"cell": {"a": 5.613, "b": 18.791, "c": 6.761}, "sites": [["V", "8e", 0.25, 0.1586, 0.25], ["V", "8f", 0, 0.0747, 0.5249], ["Ga", "8e", 0.25, 0.0158, 0.25], ["Sn", "8f", 0, 0.1102, 0.9224], ["Sn", "8f", 0, 0.2221, 0.5746]], "relaxed_in": "r²SCAN", "starting_structure": "a measured one from the Crystallography Open Database"}, "values": {"magnetic_order": "antiferromagnetic", "kind_of_order_is_decided_in_this_method": true, "net_moment_μB_per_formula_unit": 0.0, "site_moments_μB": {"V1": [0.81, -0.81], "V2": [1.4, -1.4]}, "with_spin_orbit": {"sizes_of_spin_moments_μB": {"V": {"from": 0.81, "to": 1.39}}}, "without_it_on_the_same_k_points": {"sizes_of_spin_moments_μB": {"V": {"from": 0.81, "to": 1.4}}}, "list_of_orders": [{"order": "the ground state's order (spins opposed in all of the V2–V2 pairs at 2.75 Å, none of the V1–V1 pairs at 2.79 Å and all at 4.81 Å)", "energy_meV_per_magnetic_atom": -33}, {"order": "spins opposed in all of the V2–V2 pairs at 2.75 Å, none of the V1–V1 pairs at 2.79 Å and none at 4.81 Å", "energy_meV_per_magnetic_atom": -25}, {"order": "spins opposed in all of the V2–V2 pairs at 2.75 Å, all of the V1–V1 pairs at 2.79 Å and none at 4.81 Å", "energy_meV_per_magnetic_atom": -13.6}, {"order": "no moments", "energy_meV_per_magnetic_atom": 0}]}, "ground_state": {"method": "r²SCAN", "program": "dft", "energy_above_hull_meV_per_atom": 31}, "notes_on_the_results": {"notes": ["By their coarse meshes of k-points, the list's energies can be several meV off.", "Spins are opposed in all of the V1–V2 pairs at 2.81 Å and in all of the V2–V2 pairs at 2.83 Å. The spins form alternating (010) layers, 1.6 to 3.4 Å apart. Only some starts reach its moments, and DFT often gives such a metal moments that the real one lacks, so this one's may not be real.", "This is the lowest state found from 14 collinear starts. The list's distances and energies, per V, are from rougher runs with fewer k-points, on the structure relaxed from parallel spins. With the two compared states relaxed and with the full k-points, this state lies 40 meV per V below the state without moments. The list leaves out further states, from −10.0 up."]}}